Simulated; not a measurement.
{"material": "amorphous Lu₀.₇Hf₀.₃O₁.₂N₀.₃ on GaN", "family": "amorphous insulators on GaN and silicon carbide", "design": {"channel": "GaN", "host": "Lu", "guest": "Hf", "share": 0.3, "nitrogen": 0.2}, "what": "one periodic stack of amorphous Lu₀.₇Hf₀.₃O₁.₂N₀.₃ and GaN(0001), with two interfaces", "formula": "Ga120Hf13Lu30H18N134O59", "method": "Quenched from the melt with the learned potential PET-MAD, and partly relaxed in r²SCAN with the channel's inner planes held. The barriers use this stack's line-up, HSE06 edges for the channel, and dielectric-dependent PBE0 edges for the vibrating glass. The channel is two mirrored halves, whose backs are capped with hydrogen and face each other across a gap.", "check_against_measurements": {"summary": "Barriers for holes were compared with 18 photoemission values from three groups, mostly of simple oxides on GaN. A change of insulator within one group's values was 0.63 eV off, against 1.03 eV for predicting no change, but among the metal oxides alone it was hardly better than predicting no change. Barriers for electrons failed the same check (1.6 eV off, no better than no change), and oxynitrides, the interface's own dipole and the other properties are unchecked.", "properties": {"barrier for holes": {"bar": "missed, with an error in a change of 0.63 eV, where 0.5 was allowed and predicting no change gives 1.03", "least_change_taken_as_resolved": "0.65 eV"}}, "failed": {"barrier for electrons": "an error in a change of 1.63 eV, against a bar of 0.50 and 1.60 for predicting no change"}}, "known_limit": "Against 12 measured cases on GaN and SiC, ten of this method's conduction edges were within about 0.8 eV, as often high as low. MgO's was about 3 eV too low, and that of an oxide of Al and Ti 1.5 eV too high. So a change in the barrier for electrons between insulators was no better than predicting none.", "caveats": ["By our own rule, a cell is partly crystallised if its cations' strongest Bragg peak is over half a perfect crystal's. Glassy ones have 0.15 to 0.4 of it, and some lie between.", "The hybrid's gaps of these glasses can miss those of real films by about 2 eV either way. Silica's is 9.9 eV against a measured 8.9 (Afanas'ev and Stesmans, 2000), and MgO's barriers on GaN are 2.3 eV for holes and 0.1 for electrons, against a measured 1.2 and 2.8 (Supardan and colleagues, 2019)."], "quench_ps": 13.8, "partly_crystallised": false, "strongest_bragg_peak_of_the_cations": 0.232, "barriers_ev": {"electrons": 1.579, "holes": -0.3}, "r2scan_gap_at_one_k_point_ev": 1.497, "largest_force_left_ev_angstrom": 0.255, "structure_from_learned_potential": {"lattice_angstrom": [[9.567, 5.524, 0.0], [-9.567, 5.524, 0.0], [0.0, 0.0, 47.735]], "sites_fractional": [["Ga", 0.9973, 0.4974, 0.5862], ["Ga", 0.165, 0.8324, 0.5798], ["Ga", 0.9974, 0.9989, 0.5896], ["Ga", 0.1683, 0.3313, 0.5872], ["Ga", 0.33, 0.6642, 0.5897], ["Ga", 0.3299, 0.1652, 0.588], ["Ga", 0.4981, 0.4998, 0.5872], ["Ga", 0.6661, 0.8332, 0.5879], ["Ga", 0.499, 0.9971, 0.5874], ["Ga", 0.6659, 0.3299, 0.5866], ["Ga", 0.832, 0.6648, 0.5874], ["Ga", 0.8308, 0.1641, 0.5886], ["N", 0.1653, 0.6649, 0.5741], ["N", 0.3324, 0.0, 0.5742], ["N", 0.1638, 0.1626, 0.5741], ["N", 0.3316, 0.4994, 0.5742], ["N", 0.497, 0.83, 0.5746], ["N", 0.4986, 0.3314, 0.5748], ["N", 0.6669, 0.6661, 0.5745], ["N", 0.8326, 0.9988, 0.5745], ["N", 0.6653, 0.1645, 0.5737], ["N", 0.8307, 0.4981, 0.5738], ["N", 0.9975, 0.8328, 0.574], ["N", 0.9998, 0.331, 0.5745], ["Ga", 0.1672, 0.6646, 0.5325], ["Ga", 0.3355, 0.0023, 0.5325], ["Ga", 0.166, 0.166, 0.5335], ["Ga", 0.333, 0.4999, 0.5335], ["Ga", 0.4997, 0.8326, 0.5337], ["Ga", 0.5, 0.3334, 0.5335], ["Ga", 0.6665, 0.6668, 0.5334], ["Ga", 0.8333, 0.0001, 0.5337], ["Ga", 0.6673, 0.1666, 0.5332], ["Ga", 0.8327, 0.4997, 0.533], ["Ga", 0.9977, 0.8338, 0.5325], ["Ga", 0.9998, 0.332, 0.5335], ["N", 0.0, 0.5, 0.52], ["N", 0.1667, 0.8333, 0.52], ["N", 0.0, 0.0, 0.52], ["N", 0.1667, 0.3333, 0.52], ["N", 0.3333, 0.6667, 0.52], ["N", 0.3333, 0.1667, 0.52], ["N", 0.5, 0.5, 0.52], ["N", 0.6667, 0.8333, 0.52], ["N", 0.5, 0.0, 0.52], ["N", 0.6667, 0.3333, 0.52], ["N", 0.8333, 0.6667, 0.52], ["N", 0.8333, 0.1667, 0.52], ["Ga", 0.0, 0.5, 0.479], ["Ga", 0.1667, 0.8333, 0.479], ["Ga", 0.0, 0.0, 0.479], ["Ga", 0.1667, 0.3333, 0.479], ["Ga", 0.3333, 0.6667, 0.479], ["Ga", 0.3333, 0.1667, 0.479], ["Ga", 0.5, 0.5, 0.479], ["Ga", 0.6667, 0.8333, 0.479], ["Ga", 0.5, 0.0, 0.479], ["Ga", 0.6667, 0.3333, 0.479], ["Ga", 0.8333, 0.6667, 0.479], ["Ga", 0.8333, 0.1667, 0.479], ["N", 0.1667, 0.6667, 0.4656], ["N", 0.3333, 1.0, 0.4656], ["N", 0.1667, 0.1667, 0.4656], ["N", 0.3333, 0.5, 0.4656], ["N", 0.5, 0.8333, 0.4656], ["N", 0.5, 0.3333, 0.4656], ["N", 0.6667, 0.6667, 0.4656], ["N", 0.8333, 1.0, 0.4656], ["N", 0.6667, 0.1667, 0.4656], ["N", 0.8333, 0.5, 0.4656], ["N", 0.0, 0.8333, 0.4656], ["N", 1.0, 0.3333, 0.4656], ["Ga", 0.1667, 0.6667, 0.4246], ["Ga", 0.3333, 1.0, 0.4246], ["Ga", 0.1667, 0.1667, 0.4246], ["Ga", 0.3333, 0.5, 0.4246], ["Ga", 0.5, 0.8333, 0.4246], ["Ga", 0.5, 0.3333, 0.4246], ["Ga", 0.6667, 0.6667, 0.4246], ["Ga", 0.8333, 1.0, 0.4246], ["Ga", 0.6667, 0.1667, 0.4246], ["Ga", 0.8333, 0.5, 0.4246], ["Ga", 0.0, 0.8333, 0.4246], ["Ga", 1.0, 0.3333, 0.4246], ["N", 0.0, 0.5, 0.4111], ["N", 0.1667, 0.8333, 0.4111], ["N", 0.0, 0.0, 0.4111], ["N", 0.1667, 0.3333, 0.4111], ["N", 0.3333, 0.6667, 0.4111], ["N", 0.3333, 0.1667, 0.4111], ["N", 0.5, 0.5, 0.4111], ["N", 0.6667, 0.8333, 0.4111], ["N", 0.5, 0.0, 0.4111], ["N", 0.6667, 0.3333, 0.4111], ["N", 0.8333, 0.6667, 0.4111], ["N", 0.8333, 0.1667, 0.4111], ["Ga", 0.0, 0.5, 0.3701], ["Ga", 0.1667, 0.8333, 0.3701], ["Ga", 0.0, 0.0, 0.3701], ["Ga", 0.1667, 0.3333, 0.3701], ["Ga", 0.3333, 0.6667, 0.3701], ["Ga", 0.3333, 0.1667, 0.3701], ["Ga", 0.5, 0.5, 0.3701], ["Ga", 0.6667, 0.8333, 0.3701], ["Ga", 0.5, 0.0, 0.3701], ["Ga", 0.6667, 0.3333, 0.3701], ["Ga", 0.8333, 0.6667, 0.3701], ["Ga", 0.8333, 0.1667, 0.3701], ["N", 0.1667, 0.6667, 0.3567], ["N", 0.3333, 1.0, 0.3567], ["N", 0.1667, 0.1667, 0.3567], ["N", 0.3333, 0.5, 0.3567], ["N", 0.5, 0.8333, 0.3567], ["N", 0.5, 0.3333, 0.3567], ["N", 0.6667, 0.6667, 0.3567], ["N", 0.8333, 1.0, 0.3567], ["N", 0.6667, 0.1667, 0.3567], ["N", 0.8333, 0.5, 0.3567], ["N", 0.0, 0.8333, 0.3567], ["N", 1.0, 0.3333, 0.3567], ["H", 0.3333, 1.0, 0.3354], ["H", 0.1667, 0.1667, 0.3354], ["H", 0.3333, 0.5, 0.3354], ["H", 0.5, 0.8333, 0.3354], ["H", 0.6667, 0.6667, 0.3354], ["H", 0.6667, 0.1667, 0.3354], ["H", 0.8333, 0.5, 0.3354], ["H", 0.0, 0.8333, 0.3354], ["H", 1.0, 0.3333, 0.3354], ["Ga", 0.0007, 0.502, 0.0031], ["Ga", 0.1607, 0.8317, 0.998], ["Ga", 0.9958, 0.9988, 0.0032], ["Ga", 0.1662, 0.3366, 0.996], ["Ga", 0.3332, 0.6718, 0.9985], ["Ga", 0.3321, 0.1715, 0.0078], ["Ga", 0.4987, 0.5049, 0.9975], ["Ga", 0.6637, 0.8384, 0.9977], ["Ga", 0.5017, 0.005, 0.0001], ["Ga", 0.6654, 0.3397, 0.0006], ["Ga", 0.834, 0.6682, 0.0041], ["Ga", 0.8354, 0.1716, 0.0002], ["N", 0.1702, 0.6736, 0.0136], ["N", 0.3311, 0.0015, 0.012], ["N", 0.1642, 0.1702, 0.0135], ["N", 0.3314, 0.5029, 0.0118], ["N", 0.4993, 0.838, 0.0129], ["N", 0.4979, 0.3396, 0.014], ["N", 0.6636, 0.6704, 0.0128], ["N", 0.8288, 0.0017, 0.0137], ["N", 0.6654, 0.1709, 0.0132], ["N", 0.8313, 0.4998, 0.0152], ["N", 0.0031, 0.8364, 0.0152], ["N", 0.0032, 0.3345, 0.014], ["Ga", 0.1683, 0.6681, 0.0543], ["Ga", 0.3328, 0.9978, 0.0548], ["Ga", 0.1646, 0.1681, 0.0552], ["Ga", 0.3327, 0.5001, 0.0531], ["Ga", 0.5001, 0.8332, 0.054], ["Ga", 0.5021, 0.3367, 0.0553], ["Ga", 0.6652, 0.6674, 0.054], ["Ga", 0.8312, 0.9997, 0.0545], ["Ga", 0.667, 0.1672, 0.0543], ["Ga", 0.8332, 0.4995, 0.0555], ["Ga", 0.0014, 0.8337, 0.0554], ["Ga", 0.0009, 0.3329, 0.0544], ["N", 0.0, 0.5, 0.0678], ["N", 0.1667, 0.8333, 0.0678], ["N", 0.0, 0.0, 0.0678], ["N", 0.1667, 0.3333, 0.0678], ["N", 0.3333, 0.6667, 0.0678], ["N", 0.3333, 0.1667, 0.0678], ["N", 0.5, 0.5, 0.0678], ["N", 0.6667, 0.8333, 0.0678], ["N", 0.5, 0.0, 0.0678], ["N", 0.6667, 0.3333, 0.0678], ["N", 0.8333, 0.6667, 0.0678], ["N", 0.8333, 0.1667, 0.0678], ["Ga", 0.0, 0.5, 0.1088], ["Ga", 0.1667, 0.8333, 0.1088], ["Ga", 0.0, 0.0, 0.1088], ["Ga", 0.1667, 0.3333, 0.1088], ["Ga", 0.3333, 0.6667, 0.1088], ["Ga", 0.3333, 0.1667, 0.1088], ["Ga", 0.5, 0.5, 0.1088], ["Ga", 0.6667, 0.8333, 0.1088], ["Ga", 0.5, 0.0, 0.1088], ["Ga", 0.6667, 0.3333, 0.1088], ["Ga", 0.8333, 0.6667, 0.1088], ["Ga", 0.8333, 0.1667, 0.1088], ["N", 0.1667, 0.6667, 0.1222], ["N", 0.3333, 1.0, 0.1222], ["N", 0.1667, 0.1667, 0.1222], ["N", 0.3333, 0.5, 0.1222], ["N", 0.5, 0.8333, 0.1222], ["N", 0.5, 0.3333, 0.1222], ["N", 0.6667, 0.6667, 0.1222], ["N", 0.8333, 1.0, 0.1222], ["N", 0.6667, 0.1667, 0.1222], ["N", 0.8333, 0.5, 0.1222], ["N", 0.0, 0.8333, 0.1222], ["N", 1.0, 0.3333, 0.1222], ["Ga", 0.1667, 0.6667, 0.1632], ["Ga", 0.3333, 1.0, 0.1632], ["Ga", 0.1667, 0.1667, 0.1632], ["Ga", 0.3333, 0.5, 0.1632], ["Ga", 0.5, 0.8333, 0.1632], ["Ga", 0.5, 0.3333, 0.1632], ["Ga", 0.6667, 0.6667, 0.1632], ["Ga", 0.8333, 1.0, 0.1632], ["Ga", 0.6667, 0.1667, 0.1632], ["Ga", 0.8333, 0.5, 0.1632], ["Ga", 0.0, 0.8333, 0.1632], ["Ga", 1.0, 0.3333, 0.1632], ["N", 0.0, 0.5, 0.1766], ["N", 0.1667, 0.8333, 0.1766], ["N", 0.0, 0.0, 0.1766], ["N", 0.1667, 0.3333, 0.1766], ["N", 0.3333, 0.6667, 0.1766], ["N", 0.3333, 0.1667, 0.1766], ["N", 0.5, 0.5, 0.1766], ["N", 0.6667, 0.8333, 0.1766], ["N", 0.5, 0.0, 0.1766], ["N", 0.6667, 0.3333, 0.1766], ["N", 0.8333, 0.6667, 0.1766], ["N", 0.8333, 0.1667, 0.1766], ["Ga", 0.0, 0.5, 0.2176], ["Ga", 0.1667, 0.8333, 0.2176], ["Ga", 0.0, 0.0, 0.2176], ["Ga", 0.1667, 0.3333, 0.2176], ["Ga", 0.3333, 0.6667, 0.2176], ["Ga", 0.3333, 0.1667, 0.2176], ["Ga", 0.5, 0.5, 0.2176], ["Ga", 0.6667, 0.8333, 0.2176], ["Ga", 0.5, 0.0, 0.2176], ["Ga", 0.6667, 0.3333, 0.2176], ["Ga", 0.8333, 0.6667, 0.2176], ["Ga", 0.8333, 0.1667, 0.2176], ["N", 0.1667, 0.6667, 0.231], ["N", 0.3333, 1.0, 0.231], ["N", 0.1667, 0.1667, 0.231], ["N", 0.3333, 0.5, 0.231], ["N", 0.5, 0.8333, 0.231], ["N", 0.5, 0.3333, 0.231], ["N", 0.6667, 0.6667, 0.231], ["N", 0.8333, 1.0, 0.231], ["N", 0.6667, 0.1667, 0.231], ["N", 0.8333, 0.5, 0.231], ["N", 0.0, 0.8333, 0.231], ["N", 1.0, 0.3333, 0.231], ["H", 0.3333, 1.0, 0.2524], ["H", 0.1667, 0.1667, 0.2524], ["H", 0.3333, 0.5, 0.2524], ["H", 0.5, 0.8333, 0.2524], ["H", 0.6667, 0.6667, 0.2524], ["H", 0.6667, 0.1667, 0.2524], ["H", 0.8333, 0.5, 0.2524], ["H", 0.0, 0.8333, 0.2524], ["H", 1.0, 0.3333, 0.2524], ["O", 0.6451, 0.0328, 0.9069], ["Lu", 0.7459, 0.4099, 0.8241], ["Lu", 0.3339, 0.1045, 0.7062], ["Lu", 0.3202, 0.0124, 0.9362], ["Lu", 0.6788, 0.3579, 0.707], ["O", 0.3757, 0.0827, 0.8537], ["O", 0.5145, 0.2073, 0.9141], ["O", 0.8338, 0.8502, 0.685], ["O", 0.1413, 0.9953, 0.6787], ["O", 0.3632, 0.9091, 0.9053], ["O", 0.1606, 0.8351, 0.9588], ["O", 0.4537, 0.4795, 0.9002], ["O", 0.0098, 0.1619, 0.7395], ["O", 0.6085, 0.8016, 0.8136], ["O", 0.8583, 0.6831, 0.9663], ["Lu", 0.6642, 0.7342, 0.7183], ["O", 0.4971, 0.5037, 0.6261], ["N", 0.1333, 0.4788, 0.716], ["Lu", 0.5823, 0.4356, 0.927], ["O", 0.4394, 0.7156, 0.9043], ["Lu", 0.1419, 0.6787, 0.707], ["O", 0.6644, 0.8268, 0.6268], ["O", 0.3267, 0.8929, 0.7151], ["Lu", 0.2395, 0.7069, 0.8849], ["Lu", 0.969, 0.8204, 0.6574], ["O", 0.857, 0.6631, 0.6259], ["O", 0.3256, 0.1749, 0.6266], ["N", 0.284, 0.6908, 0.7819], ["N", 0.7391, 0.2273, 0.7331], ["Hf", 0.5336, 0.4453, 0.7559], ["Hf", 0.6437, 0.1429, 0.6489], ["O", 0.9963, 0.6553, 0.6756], ["O", 0.7656, 0.6385, 0.9171], ["Hf", 0.6275, 0.2176, 0.7666], ["O", 0.6251, 0.8842, 0.7351], ["N", 0.928, 0.9314, 0.9106], ["Lu", 0.0025, 0.3314, 0.6469], ["N", 0.6761, 0.4441, 0.783], ["Hf", 0.8144, 0.8101, 0.9436], ["O", 0.6694, 0.3308, 0.6269], ["Lu", 0.9397, 0.2689, 0.7134], ["O", 0.3596, 0.6939, 0.9596], ["Hf", 0.8772, 0.4674, 0.8768], ["N", 0.1616, 0.3214, 0.9565], ["O", 0.0125, 0.5163, 0.9656], ["Lu", 0.0043, 0.0107, 0.7111], ["Lu", 0.2559, 0.8762, 0.7624], ["O", 0.6601, 0.014, 0.6774], ["Lu", 0.2024, 0.4869, 0.7613], ["O", 0.5323, 0.1851, 0.6799], ["Lu", 0.6834, 0.2088, 0.9394], ["Lu", 0.8048, 0.9129, 0.83], ["O", 0.2443, 0.1378, 0.9241], ["Lu", 0.1841, 0.9394, 0.8358], ["O", 0.4775, 0.6167, 0.6911], ["O", 0.0552, 0.6971, 0.7442], ["O", 0.8867, 0.8521, 0.7478], ["O", 0.8432, 0.3457, 0.6754], ["Hf", 0.869, 0.7611, 0.8804], ["O", 0.498, 0.0138, 0.9598], ["O", 0.6404, 0.3424, 0.9629], ["O", 0.3276, 0.2781, 0.6806], ["Lu", 0.8152, 0.9914, 0.6524], ["Hf", 0.1573, 0.1542, 0.6505], ["O", 0.5652, 0.6439, 0.7586], ["Hf", 0.0735, 0.126, 0.9343], ["O", 0.1625, 0.3135, 0.6263], ["N", 0.8205, 0.1638, 0.6281], ["O", 0.0201, 0.6838, 0.8931], ["O", 0.9743, 0.876, 0.8466], ["Lu", 0.5629, 0.0083, 0.7171], ["N", 0.6616, 0.8459, 0.9569], ["Lu", 0.49, 0.6667, 0.647], ["O", 0.8434, 0.4066, 0.9184], ["Lu", 0.4971, 0.3429, 0.6495], ["O", 0.3097, 0.6027, 0.852], ["O", 0.1606, 0.9472, 0.7924], ["N", 0.9741, 0.4686, 0.8393], ["O", 0.1155, 0.4031, 0.7997], ["Lu", 0.9868, 0.6454, 0.9383], ["Hf", 0.8095, 0.017, 0.891], ["Lu", 0.2993, 0.4288, 0.7041], ["O", 0.4923, 0.4991, 0.9589], ["O", 0.4975, 0.0126, 0.6253], ["Hf", 0.1823, 0.594, 0.8219], ["O", 0.3225, 0.6542, 0.6275], ["Hf", 0.5267, 0.1197, 0.8789], ["O", 0.6816, 0.4848, 0.6722], ["Lu", 0.8605, 0.656, 0.7588], ["O", 0.7479, 0.2401, 0.8009], ["N", 0.4996, 0.2613, 0.7372], ["Lu", 0.0061, 0.3663, 0.9373], ["Lu", 0.5211, 0.8008, 0.7763], ["O", 0.1979, 0.7638, 0.842], ["O", 0.9707, 0.1948, 0.9089], ["O", 0.9394, 0.0773, 0.8023], ["Lu", 0.9254, 0.2516, 0.8201], ["O", 0.3297, 0.4055, 0.7466], ["N", 0.0127, 0.1785, 0.678], ["Lu", 0.5024, 0.6385, 0.8703], ["O", 0.4907, 0.0069, 0.7655], ["O", 0.9792, 0.9817, 0.9649], ["Hf", 0.8448, 0.5046, 0.65], ["O", 0.785, 0.5684, 0.8593], ["Lu", 0.0458, 0.038, 0.7713], ["Hf", 0.5057, 0.8543, 0.9358], ["O", 0.1777, 0.0304, 0.7368], ["N", 0.6965, 0.2855, 0.8637], ["O", 0.9859, 0.4897, 0.6247], ["N", 0.9986, 0.9896, 0.6291], ["O", 0.705, 0.5527, 0.7284], ["N", 0.7167, 0.8132, 0.8722], ["Lu", 0.3353, 0.5152, 0.9327], ["O", 0.8446, 0.0954, 0.8534], ["O", 0.8367, 0.1938, 0.9622], ["O", 0.1556, 0.5338, 0.9126]]}, "structure_after_r2scan": {"lattice_angstrom": [[9.567, 5.524, 0.0], [-9.567, 5.524, 0.0], [0.0, 0.0, 47.735]], "sites_fractional": [["Ga", 0.999, 0.4958, 0.5865], ["Ga", 0.166, 0.8318, 0.5805], ["Ga", 0.9993, 0.9977, 0.5901], ["Ga", 0.1696, 0.3298, 0.5876], ["Ga", 0.3317, 0.6635, 0.5895], ["Ga", 0.3322, 0.1652, 0.5879], ["Ga", 0.4998, 0.4993, 0.5874], ["Ga", 0.668, 0.8324, 0.5878], ["Ga", 0.5001, 0.9963, 0.5875], ["Ga", 0.6677, 0.3292, 0.587], ["Ga", 0.8341, 0.6635, 0.5877], ["Ga", 0.8323, 0.163, 0.5891], ["N", 0.1666, 0.6644, 0.5742], ["N", 0.3337, 0.9993, 0.5741], ["N", 0.1656, 0.1619, 0.5741], ["N", 0.333, 0.4984, 0.5743], ["N", 0.4987, 0.8294, 0.5745], ["N", 0.501, 0.3317, 0.5747], ["N", 0.6688, 0.6652, 0.5745], ["N", 0.8344, 0.9979, 0.5745], ["N", 0.6666, 0.1639, 0.5738], ["N", 0.8326, 0.497, 0.5738], ["N", 0.9986, 0.8314, 0.5739], ["N", 0.0015, 0.3299, 0.5744], ["Ga", 0.1672, 0.6646, 0.5328], ["Ga", 0.3354, 0.0021, 0.5327], ["Ga", 0.166, 0.1659, 0.5337], ["Ga", 0.333, 0.4996, 0.5337], ["Ga", 0.5, 0.8326, 0.5339], ["Ga", 0.5004, 0.3335, 0.5337], ["Ga", 0.6668, 0.6667, 0.5337], ["Ga", 0.8336, 0.0002, 0.534], ["Ga", 0.6675, 0.1666, 0.5334], ["Ga", 0.8329, 0.4995, 0.5333], ["Ga", 0.9979, 0.8337, 0.5328], ["Ga", 1.0, 0.3317, 0.5337], ["N", 0.0, 0.5, 0.52], ["N", 0.1667, 0.8333, 0.52], ["N", 0.0, 0.0, 0.52], ["N", 0.1667, 0.3333, 0.52], ["N", 0.3333, 0.6667, 0.52], ["N", 0.3333, 0.1667, 0.52], ["N", 0.5, 0.5, 0.52], ["N", 0.6667, 0.8333, 0.52], ["N", 0.5, 0.0, 0.52], ["N", 0.6667, 0.3333, 0.52], ["N", 0.8333, 0.6667, 0.52], ["N", 0.8333, 0.1667, 0.52], ["Ga", 0.0, 0.5, 0.479], ["Ga", 0.1667, 0.8333, 0.479], ["Ga", 0.0, 0.0, 0.479], ["Ga", 0.1667, 0.3333, 0.479], ["Ga", 0.3333, 0.6667, 0.479], ["Ga", 0.3333, 0.1667, 0.479], ["Ga", 0.5, 0.5, 0.479], ["Ga", 0.6667, 0.8333, 0.479], ["Ga", 0.5, 0.0, 0.479], ["Ga", 0.6667, 0.3333, 0.479], ["Ga", 0.8333, 0.6667, 0.479], ["Ga", 0.8333, 0.1667, 0.479], ["N", 0.1667, 0.6667, 0.4656], ["N", 0.3333, 1.0, 0.4656], ["N", 0.1667, 0.1667, 0.4656], ["N", 0.3333, 0.5, 0.4656], ["N", 0.5, 0.8333, 0.4656], ["N", 0.5, 0.3333, 0.4656], ["N", 0.6667, 0.6667, 0.4656], ["N", 0.8333, 1.0, 0.4656], ["N", 0.6667, 0.1667, 0.4656], ["N", 0.8333, 0.5, 0.4656], ["N", 0.0, 0.8333, 0.4656], ["N", 1.0, 0.3333, 0.4656], ["Ga", 0.1667, 0.6667, 0.4246], ["Ga", 0.3333, 1.0, 0.4246], ["Ga", 0.1667, 0.1667, 0.4246], ["Ga", 0.3333, 0.5, 0.4246], ["Ga", 0.5, 0.8333, 0.4246], ["Ga", 0.5, 0.3333, 0.4246], ["Ga", 0.6667, 0.6667, 0.4246], ["Ga", 0.8333, 1.0, 0.4246], ["Ga", 0.6667, 0.1667, 0.4246], ["Ga", 0.8333, 0.5, 0.4246], ["Ga", 0.0, 0.8333, 0.4246], ["Ga", 1.0, 0.3333, 0.4246], ["N", 0.0, 0.5, 0.4111], ["N", 0.1667, 0.8333, 0.4111], ["N", 0.0, 0.0, 0.4111], ["N", 0.1667, 0.3333, 0.4111], ["N", 0.3333, 0.6667, 0.4111], ["N", 0.3333, 0.1667, 0.4111], ["N", 0.5, 0.5, 0.4111], ["N", 0.6667, 0.8333, 0.4111], ["N", 0.5, 0.0, 0.4111], ["N", 0.6667, 0.3333, 0.4111], ["N", 0.8333, 0.6667, 0.4111], ["N", 0.8333, 0.1667, 0.4111], ["Ga", 0.0, 0.5, 0.3701], ["Ga", 0.1667, 0.8333, 0.3701], ["Ga", 0.0, 0.0, 0.3701], ["Ga", 0.1667, 0.3333, 0.3701], ["Ga", 0.3333, 0.6667, 0.3701], ["Ga", 0.3333, 0.1667, 0.3701], ["Ga", 0.5, 0.5, 0.3701], ["Ga", 0.6667, 0.8333, 0.3701], ["Ga", 0.5, 0.0, 0.3701], ["Ga", 0.6667, 0.3333, 0.3701], ["Ga", 0.8333, 0.6667, 0.3701], ["Ga", 0.8333, 0.1667, 0.3701], ["N", 0.1667, 0.6667, 0.3567], ["N", 0.3333, 1.0, 0.3567], ["N", 0.1667, 0.1667, 0.3567], ["N", 0.3333, 0.5, 0.3567], ["N", 0.5, 0.8333, 0.3567], ["N", 0.5, 0.3333, 0.3567], ["N", 0.6667, 0.6667, 0.3567], ["N", 0.8333, 1.0, 0.3567], ["N", 0.6667, 0.1667, 0.3567], ["N", 0.8333, 0.5, 0.3567], ["N", 0.0, 0.8333, 0.3567], ["N", 1.0, 0.3333, 0.3567], ["H", 0.3333, 1.0, 0.3354], ["H", 0.1667, 0.1667, 0.3354], ["H", 0.3333, 0.5, 0.3354], ["H", 0.5, 0.8333, 0.3354], ["H", 0.6667, 0.6667, 0.3354], ["H", 0.6667, 0.1667, 0.3354], ["H", 0.8333, 0.5, 0.3354], ["H", 0.0, 0.8333, 0.3354], ["H", 1.0, 0.3333, 0.3354], ["Ga", 0.0029, 0.5021, 0.0027], ["Ga", 0.1623, 0.832, 0.998], ["Ga", 0.9968, 0.9984, 0.003], ["Ga", 0.1676, 0.3352, 0.9956], ["Ga", 0.3342, 0.6705, 0.9983], ["Ga", 0.3337, 0.1719, 0.0075], ["Ga", 0.5008, 0.5044, 0.9974], ["Ga", 0.6652, 0.8384, 0.9972], ["Ga", 0.5031, 0.0045, 0.9999], ["Ga", 0.6667, 0.3381, 0.0006], ["Ga", 0.8352, 0.6678, 0.004], ["Ga", 0.8371, 0.1718, 0.0003], ["N", 0.1719, 0.6737, 0.0136], ["N", 0.3329, 0.0019, 0.0122], ["N", 0.1652, 0.1691, 0.0136], ["N", 0.3333, 0.5024, 0.0117], ["N", 0.5005, 0.8373, 0.0128], ["N", 0.5, 0.3395, 0.0141], ["N", 0.6653, 0.6705, 0.0128], ["N", 0.8303, 0.0015, 0.0138], ["N", 0.6667, 0.1699, 0.0135], ["N", 0.8332, 0.4994, 0.015], ["N", 0.0042, 0.8362, 0.0152], ["N", 0.0052, 0.3352, 0.014], ["Ga", 0.1685, 0.6681, 0.0541], ["Ga", 0.333, 0.9979, 0.0545], ["Ga", 0.1646, 0.168, 0.0549], ["Ga", 0.3327, 0.5, 0.0529], ["Ga", 0.5003, 0.8331, 0.0536], ["Ga", 0.5022, 0.3368, 0.0551], ["Ga", 0.6653, 0.6675, 0.0538], ["Ga", 0.8312, 0.9996, 0.0543], ["Ga", 0.667, 0.167, 0.0541], ["Ga", 0.8335, 0.4994, 0.0552], ["Ga", 0.0014, 0.8337, 0.0552], ["Ga", 0.0012, 0.3331, 0.0542], ["N", 0.0, 0.5, 0.0678], ["N", 0.1667, 0.8333, 0.0678], ["N", 0.0, 0.0, 0.0678], ["N", 0.1667, 0.3333, 0.0678], ["N", 0.3333, 0.6667, 0.0678], ["N", 0.3333, 0.1667, 0.0678], ["N", 0.5, 0.5, 0.0678], ["N", 0.6667, 0.8333, 0.0678], ["N", 0.5, 0.0, 0.0678], ["N", 0.6667, 0.3333, 0.0678], ["N", 0.8333, 0.6667, 0.0678], ["N", 0.8333, 0.1667, 0.0678], ["Ga", 0.0, 0.5, 0.1088], ["Ga", 0.1667, 0.8333, 0.1088], ["Ga", 0.0, 0.0, 0.1088], ["Ga", 0.1667, 0.3333, 0.1088], ["Ga", 0.3333, 0.6667, 0.1088], ["Ga", 0.3333, 0.1667, 0.1088], ["Ga", 0.5, 0.5, 0.1088], ["Ga", 0.6667, 0.8333, 0.1088], ["Ga", 0.5, 0.0, 0.1088], ["Ga", 0.6667, 0.3333, 0.1088], ["Ga", 0.8333, 0.6667, 0.1088], ["Ga", 0.8333, 0.1667, 0.1088], ["N", 0.1667, 0.6667, 0.1222], ["N", 0.3333, 1.0, 0.1222], ["N", 0.1667, 0.1667, 0.1222], ["N", 0.3333, 0.5, 0.1222], ["N", 0.5, 0.8333, 0.1222], ["N", 0.5, 0.3333, 0.1222], ["N", 0.6667, 0.6667, 0.1222], ["N", 0.8333, 1.0, 0.1222], ["N", 0.6667, 0.1667, 0.1222], ["N", 0.8333, 0.5, 0.1222], ["N", 0.0, 0.8333, 0.1222], ["N", 1.0, 0.3333, 0.1222], ["Ga", 0.1667, 0.6667, 0.1632], ["Ga", 0.3333, 1.0, 0.1632], ["Ga", 0.1667, 0.1667, 0.1632], ["Ga", 0.3333, 0.5, 0.1632], ["Ga", 0.5, 0.8333, 0.1632], ["Ga", 0.5, 0.3333, 0.1632], ["Ga", 0.6667, 0.6667, 0.1632], ["Ga", 0.8333, 1.0, 0.1632], ["Ga", 0.6667, 0.1667, 0.1632], ["Ga", 0.8333, 0.5, 0.1632], ["Ga", 0.0, 0.8333, 0.1632], ["Ga", 1.0, 0.3333, 0.1632], ["N", 0.0, 0.5, 0.1766], ["N", 0.1667, 0.8333, 0.1766], ["N", 0.0, 0.0, 0.1766], ["N", 0.1667, 0.3333, 0.1766], ["N", 0.3333, 0.6667, 0.1766], ["N", 0.3333, 0.1667, 0.1766], ["N", 0.5, 0.5, 0.1766], ["N", 0.6667, 0.8333, 0.1766], ["N", 0.5, 0.0, 0.1766], ["N", 0.6667, 0.3333, 0.1766], ["N", 0.8333, 0.6667, 0.1766], ["N", 0.8333, 0.1667, 0.1766], ["Ga", 0.0, 0.5, 0.2176], ["Ga", 0.1667, 0.8333, 0.2176], ["Ga", 0.0, 0.0, 0.2176], ["Ga", 0.1667, 0.3333, 0.2176], ["Ga", 0.3333, 0.6667, 0.2176], ["Ga", 0.3333, 0.1667, 0.2176], ["Ga", 0.5, 0.5, 0.2176], ["Ga", 0.6667, 0.8333, 0.2176], ["Ga", 0.5, 0.0, 0.2176], ["Ga", 0.6667, 0.3333, 0.2176], ["Ga", 0.8333, 0.6667, 0.2176], ["Ga", 0.8333, 0.1667, 0.2176], ["N", 0.1667, 0.6667, 0.231], ["N", 0.3333, 1.0, 0.231], ["N", 0.1667, 0.1667, 0.231], ["N", 0.3333, 0.5, 0.231], ["N", 0.5, 0.8333, 0.231], ["N", 0.5, 0.3333, 0.231], ["N", 0.6667, 0.6667, 0.231], ["N", 0.8333, 1.0, 0.231], ["N", 0.6667, 0.1667, 0.231], ["N", 0.8333, 0.5, 0.231], ["N", 0.0, 0.8333, 0.231], ["N", 1.0, 0.3333, 0.231], ["H", 0.3333, 1.0, 0.2524], ["H", 0.1667, 0.1667, 0.2524], ["H", 0.3333, 0.5, 0.2524], ["H", 0.5, 0.8333, 0.2524], ["H", 0.6667, 0.6667, 0.2524], ["H", 0.6667, 0.1667, 0.2524], ["H", 0.8333, 0.5, 0.2524], ["H", 0.0, 0.8333, 0.2524], ["H", 1.0, 0.3333, 0.2524], ["O", 0.6455, 0.0295, 0.9062], ["Lu", 0.7558, 0.408, 0.824], ["Lu", 0.339, 0.0999, 0.7064], ["Lu", 0.3238, 0.0109, 0.9356], ["Lu", 0.6862, 0.3547, 0.7071], ["O", 0.3891, 0.0819, 0.8527], ["O", 0.5175, 0.2042, 0.9139], ["O", 0.832, 0.8416, 0.685], ["O", 0.1447, 0.9898, 0.6784], ["O", 0.363, 0.8985, 0.9064], ["O", 0.1625, 0.8369, 0.9591], ["O", 0.4605, 0.4727, 0.9006], ["O", 0.0054, 0.148, 0.7397], ["O", 0.6393, 0.8049, 0.809], ["O", 0.8579, 0.6803, 0.9664], ["Lu", 0.6567, 0.719, 0.7172], ["O", 0.5013, 0.5045, 0.6261], ["N", 0.1468, 0.4813, 0.7182], ["Lu", 0.5927, 0.4331, 0.9269], ["O", 0.4462, 0.7099, 0.9045], ["Lu", 0.1513, 0.6776, 0.7074], ["O", 0.6675, 0.8257, 0.6264], ["O", 0.3373, 0.8916, 0.7153], ["Lu", 0.2456, 0.7016, 0.8847], ["Lu", 0.9724, 0.8149, 0.6579], ["O", 0.8632, 0.6585, 0.6257], ["O", 0.3328, 0.1767, 0.6262], ["N", 0.2985, 0.703, 0.7828], ["N", 0.7492, 0.2264, 0.733], ["Hf", 0.5336, 0.4339, 0.7556], ["Hf", 0.6451, 0.1383, 0.6489], ["O", 0.005, 0.6516, 0.6753], ["O", 0.773, 0.6382, 0.9169], ["Hf", 0.6397, 0.2171, 0.7669], ["O", 0.6342, 0.8795, 0.7336], ["N", 0.9278, 0.9291, 0.9105], ["Lu", 0.0066, 0.327, 0.6478], ["N", 0.6786, 0.4398, 0.7832], ["Hf", 0.8162, 0.8094, 0.9436], ["O", 0.6729, 0.3285, 0.6268], ["Lu", 0.9525, 0.2712, 0.7155], ["O", 0.3616, 0.689, 0.9595], ["Hf", 0.8887, 0.4686, 0.8769], ["N", 0.165, 0.3171, 0.9564], ["O", 0.0198, 0.5177, 0.9654], ["Lu", 0.004, 0.0011, 0.7116], ["Lu", 0.2663, 0.8732, 0.7626], ["O", 0.6578, 0.004, 0.6762], ["Lu", 0.2458, 0.502, 0.7617], ["O", 0.5394, 0.184, 0.6798], ["Lu", 0.6875, 0.2041, 0.9389], ["Lu", 0.8239, 0.9176, 0.8294], ["O", 0.2418, 0.1304, 0.9227], ["Lu", 0.1948, 0.9388, 0.8357], ["O", 0.4748, 0.6021, 0.6901], ["O", 0.0614, 0.697, 0.744], ["O", 0.8897, 0.8457, 0.7494], ["O", 0.8479, 0.3424, 0.6756], ["Hf", 0.8752, 0.7596, 0.8801], ["O", 0.4997, 0.0109, 0.96], ["O", 0.6406, 0.3343, 0.9631], ["O", 0.3342, 0.2704, 0.6799], ["Lu", 0.8181, 0.9866, 0.6528], ["Hf", 0.1628, 0.149, 0.6506], ["O", 0.5217, 0.6207, 0.7558], ["Hf", 0.0729, 0.1205, 0.9334], ["O", 0.1654, 0.3092, 0.6263], ["N", 0.8241, 0.1604, 0.6284], ["O", 0.0282, 0.6814, 0.8936], ["O", 0.9869, 0.877, 0.8473], ["Lu", 0.573, 0.0078, 0.717], ["N", 0.6638, 0.8458, 0.9567], ["Lu", 0.4923, 0.6669, 0.647], ["O", 0.8463, 0.406, 0.9189], ["Lu", 0.5039, 0.3445, 0.6499], ["O", 0.324, 0.6047, 0.8513], ["O", 0.1706, 0.9428, 0.7923], ["N", 0.9857, 0.4677, 0.8393], ["O", 0.1383, 0.4131, 0.7986], ["Lu", 0.9872, 0.6444, 0.9384], ["Hf", 0.811, 0.0155, 0.8901], ["Lu", 0.2945, 0.4124, 0.7034], ["O", 0.4987, 0.4967, 0.959], ["O", 0.4981, 0.01, 0.6251], ["Hf", 0.1953, 0.5979, 0.8216], ["O", 0.3249, 0.6537, 0.6272], ["Hf", 0.5389, 0.1227, 0.8784], ["O", 0.6901, 0.4856, 0.6725], ["Lu", 0.8674, 0.6525, 0.7595], ["O", 0.7666, 0.2458, 0.8004], ["N", 0.5093, 0.2552, 0.7372], ["Lu", 0.012, 0.3656, 0.937], ["Lu", 0.5335, 0.8082, 0.7751], ["O", 0.2063, 0.7626, 0.8429], ["O", 0.9687, 0.1914, 0.909], ["O", 0.971, 0.0872, 0.8042], ["Lu", 0.9457, 0.258, 0.8193], ["O", 0.3228, 0.3689, 0.7446], ["N", 0.024, 0.1789, 0.6787], ["Lu", 0.5108, 0.632, 0.8708], ["O", 0.5043, 0.0062, 0.7651], ["O", 0.9799, 0.9799, 0.9649], ["Hf", 0.8517, 0.501, 0.6504], ["O", 0.7978, 0.5696, 0.8587], ["Lu", 0.0577, 0.0368, 0.7713], ["Hf", 0.5042, 0.8494, 0.9355], ["O", 0.1808, 0.024, 0.7362], ["N", 0.7047, 0.2897, 0.8641], ["O", 0.9907, 0.485, 0.6247], ["N", 0.0016, 0.984, 0.6292], ["O", 0.7049, 0.5509, 0.7295], ["N", 0.7234, 0.8119, 0.871], ["Lu", 0.3411, 0.5093, 0.9325], ["O", 0.8514, 0.0977, 0.8528], ["O", 0.8402, 0.1944, 0.9627], ["O", 0.1619, 0.5231, 0.911]]}, "definitions": "The barrier for holes is the channel's valence edge less the insulator's, and that for electrons is the insulator's conduction edge less the channel's. By our own rule, the glass's valence edge passes over one filled level for every 20 anions, which in oxides usually puts it 0.2 to 0.7 eV under the highest, and with nitrogen can put it further. Its conduction edge passes over up to as many empty levels that are spread over fewer than ten atoms.", "run_times": ["r²SCAN and HSE06 on the channel's crystal (4 atoms): 11 s on 16 vCPUs (Intel Xeon).", "melt, quench and vibrations of the glass with PET-MAD, 6 runs (100 atoms): 1,238 to 2,257 s each on 4 vCPUs (AMD EPYC, Intel Xeon).", "r²SCAN relaxation of the glass in the DFT code, 6 runs (100 atoms): 292 to 908 s each on 16 vCPUs (Intel Xeon).", "levels of the glass in the DFT code, once with HSE06 and twice with dielectric-dependent PBE0, 6 runs (100 atoms): 770 to 1,617 s each on 16 vCPUs (Intel Xeon).", "melt and quench of the insulator on the channel with PET-MAD, 10 runs (284 atoms): 658 to 1,977 s each on 16 vCPUs (AMD EPYC, Intel Xeon).", "r²SCAN relaxation of the stack in the DFT code, 10 runs (374 atoms): 599 to 1,873 s each on 16 vCPUs (Intel Xeon)."]}